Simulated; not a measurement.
{"material": "amorphous Sc₀.₇Al₀.₃O₁.₅ on InSb", "family": "amorphous insulators on silicon, germanium and other cubic channels", "design": {"channel": "InSb", "host": "Sc", "guest": "Al", "share": 0.3, "nitrogen": 0}, "what": "one periodic stack of amorphous Sc₀.₇Al₀.₃O₁.₅ and InSb(001), with two interfaces", "formula": "Al24In48Sc56O132Sb40", "method": "A stack is periodic, with two abrupt interfaces on InSb(001), and has no native oxide, interlayer, hydrogen or fixed charge. Both of the channel's faces end in In. The insulator has just enough extra anions to take the electrons of the faces' cut bonds. The insulator was melted and quenched between the faces by the learned potential PET-MAD, with every mass set to 25 u, under restraints that keep the channel whole, its back bonds free of anions, the anions apart and the film unpolarised. Then r²SCAN relaxed it for up to about eight steps at one k-point, with the channel's inner planes held, and lined up the two sides by the potentials at their atoms. The insulator's edges are medians over 6 cells of the glass alone, which PET-MAD quenched and r²SCAN relaxed. They are from PBE0 with 1/ε∞ of exact exchange, in one snapshot of PET-MAD's zero-point and 300 K vibrations. The channel's edges are HSE06's at r²SCAN's lattice, with the valence edge raised as spin–orbit coupling raises r²SCAN's. The code is our DFT code, but for the channel's lattice and spin–orbit shift and the glass's ε∞, which are VASP's.", "check_against_measurements": {"summary": "This method failed its check, against internal photoemission from one group on 12 channels and photoemission from seven groups on silicon. Between channels, a change in the insulator's conduction edge over the channel's valence edge was 0.68 eV off (root mean square), where 0.5 was allowed and predicting no change gives 0.70. A change of insulator was 0.69 eV off for electrons, against 0.64, and 0.87 for holes, against 0.92. Without silica, both were about twice as far off as predicting no change. Against internal photoemission, the conduction edges of insulators other than silica lay 0.5 eV too low on silicon, on average, and 0.5 eV too high on germanium. Barriers for holes were 0.7 eV too high on average, and Al₂O₃'s and HfO₂'s on silicon 0.9 to 2.3 eV too high. Nine of the alloy channels weren't compared, SiGe among them. The channel's gap, which the barrier for electrons subtracts, is unchecked, as are the density, the permittivity and the bonds.", "properties": {}}, "caveats": ["The potential feels no long-range field, and it sets where the ions near the interface end up, and so the interface's dipole. Melting eight pairs again in r²SCAN moved their mean barriers by up to 0.7 eV, and the standard errors leave that out.", "A stack has a gap if r²SCAN gives it over 0.3 eV at its one k-point. The others are averaged in, and the mean is unsound if they are the majority.", "By our own rule, a cell is partly crystallised if its cations' strongest Bragg peak is over half a perfect crystal's. Glassy ones have 0.15 to 0.4 of it, and some lie between.", "The hybrid's gaps of these glasses can miss those of real films by about 2 eV either way. Silica's is 9.9 eV against a measured 8.9 (Afanas'ev and Stesmans, 2000)."], "caution": "Some of these results are doubtful; see the notes after them.", "this_stack": {"electron_barrier_ev": 3.375, "hole_barrier_ev": 2.907, "r2scan_gap_at_one_k_point_ev": 1.037}, "mean_of_all_stacks": {"electron_barrier_ev": 3.36, "hole_barrier_ev": 2.921, "percent_with_a_gap": 100.0}, "partly_crystallised": false, "strongest_bragg_peak_of_the_cations": 0.182, "mean_atom_of_the_channel_faces": {"bonds_to_insulator_anions": 2.188, "bonds_to_insulator_cations": 0.438, "bonds_along_the_face": 0.0, "share_with_under_four_bonds": 0.0}, "largest_force_left_ev_angstrom": 0.115, "quench_ps": 13.8, "structure_from_learned_potential": {"lattice_angstrom": [[13.113, 0.0, 0.0], [0.0, 13.113, 0.0], [0.0, 0.0, 34.759]], "sites_fractional": [["In", 0.9609, 0.9804, 0.4717], ["In", 0.2726, 0.2784, 0.4493], ["In", 0.0031, 0.523, 0.465], ["In", 0.2756, 0.7967, 0.4635], ["In", 0.4868, 0.9999, 0.481], ["In", 0.7815, 0.3133, 0.48], ["In", 0.463, 0.4645, 0.476], ["In", 0.7473, 0.781, 0.4786], ["Sb", 0.12, 0.3934, 0.417], ["Sb", 0.3926, 0.1214, 0.4203], ["Sb", 0.1169, 0.8903, 0.4224], ["Sb", 0.3766, 0.6264, 0.4284], ["Sb", 0.6264, 0.3865, 0.4291], ["Sb", 0.8652, 0.1437, 0.432], ["Sb", 0.6144, 0.8829, 0.4276], ["Sb", 0.8689, 0.6517, 0.4268], ["In", 0.996, 0.2466, 0.3782], ["In", 0.2542, 0.0068, 0.3761], ["In", 0.0036, 0.7541, 0.3762], ["In", 0.2588, 0.5118, 0.3755], ["In", 0.5118, 0.2566, 0.377], ["In", 0.7486, 0.0035, 0.381], ["In", 0.504, 0.7506, 0.3788], ["In", 0.7545, 0.5087, 0.3792], ["Sb", 0.125, 0.125, 0.3301], ["Sb", 0.375, 0.375, 0.3301], ["Sb", 0.125, 0.625, 0.3301], ["Sb", 0.375, 0.875, 0.3301], ["Sb", 0.625, 0.125, 0.3301], ["Sb", 0.875, 0.375, 0.3301], ["Sb", 0.625, 0.625, 0.3301], ["Sb", 0.875, 0.875, 0.3301], ["In", 0.0, 0.0, 0.2829], ["In", 0.25, 0.25, 0.2829], ["In", 0.0, 0.5, 0.2829], ["In", 0.25, 0.75, 0.2829], ["In", 0.5, 0.0, 0.2829], ["In", 0.75, 0.25, 0.2829], ["In", 0.5, 0.5, 0.2829], ["In", 0.75, 0.75, 0.2829], ["Sb", 0.125, 0.375, 0.2358], ["Sb", 0.375, 0.125, 0.2358], ["Sb", 0.125, 0.875, 0.2358], ["Sb", 0.375, 0.625, 0.2358], ["Sb", 0.625, 0.375, 0.2358], ["Sb", 0.875, 0.125, 0.2358], ["Sb", 0.625, 0.875, 0.2358], ["Sb", 0.875, 0.625, 0.2358], ["In", 0.0, 0.25, 0.1886], ["In", 0.25, 0.0, 0.1886], ["In", 0.0, 0.75, 0.1886], ["In", 0.25, 0.5, 0.1886], ["In", 0.5, 0.25, 0.1886], ["In", 0.75, 0.0, 0.1886], ["In", 0.5, 0.75, 0.1886], ["In", 0.75, 0.5, 0.1886], ["Sb", 0.125, 0.125, 0.1415], ["Sb", 0.375, 0.375, 0.1415], ["Sb", 0.125, 0.625, 0.1415], ["Sb", 0.375, 0.875, 0.1415], ["Sb", 0.625, 0.125, 0.1415], ["Sb", 0.875, 0.375, 0.1415], ["Sb", 0.625, 0.625, 0.1415], ["Sb", 0.875, 0.875, 0.1415], ["In", 0.9971, 0.0007, 0.0956], ["In", 0.2595, 0.2453, 0.0928], ["In", 0.9896, 0.5112, 0.0935], ["In", 0.2561, 0.7451, 0.0928], ["In", 0.4962, 0.003, 0.0929], ["In", 0.7529, 0.2494, 0.0937], ["In", 0.4901, 0.5052, 0.0933], ["In", 0.7513, 0.7539, 0.0929], ["Sb", 0.1199, 0.3777, 0.0524], ["Sb", 0.3868, 0.1306, 0.0412], ["Sb", 0.1358, 0.8878, 0.0502], ["Sb", 0.3582, 0.6089, 0.0407], ["Sb", 0.6341, 0.3952, 0.0481], ["Sb", 0.8536, 0.1006, 0.0495], ["Sb", 0.6288, 0.8838, 0.0442], ["Sb", 0.876, 0.6429, 0.0408], ["In", 0.0045, 0.2209, 0.0183], ["In", 0.2263, 0.0278, 0.9968], ["In", 0.0219, 0.7718, 0.9988], ["In", 0.1784, 0.5052, 0.9904], ["In", 0.5511, 0.2481, 0.9999], ["In", 0.7013, 0.0227, 0.984], ["In", 0.5161, 0.7271, 0.0081], ["In", 0.7302, 0.5343, 0.9941], ["O", 0.4671, 0.214, 0.9513], ["O", 0.664, 0.9246, 0.8302], ["Sc", 0.8267, 0.5109, 0.6078], ["O", 0.0956, 0.6406, 0.9765], ["O", 0.8001, 0.4357, 0.9556], ["Al", 0.7382, 0.2634, 0.8008], ["Sc", 0.56, 0.8101, 0.8275], ["Al", 0.4921, 0.4664, 0.8937], ["O", 0.0992, 0.6231, 0.6103], ["Sc", 0.9035, 0.0746, 0.7958], ["O", 0.1825, 0.1533, 0.8323], ["Sc", 0.3315, 0.2204, 0.5317], ["Sc", 0.1163, 0.8927, 0.5493], ["Sc", 0.0791, 0.0523, 0.858], ["O", 0.2574, 0.5139, 0.7521], ["Sc", 0.5423, 0.0508, 0.5611], ["O", 0.9431, 0.4613, 0.7379], ["O", 0.8639, 0.9303, 0.7999], ["Al", 0.0439, 0.7335, 0.6995], ["O", 0.4404, 0.2261, 0.8762], ["O", 0.837, 0.9072, 0.4976], ["O", 0.4607, 0.5981, 0.8999], ["Sc", 0.3494, 0.8214, 0.5506], ["O", 0.066, 0.0131, 0.7975], ["Sc", 0.1079, 0.4885, 0.7462], ["O", 0.9273, 0.2426, 0.7628], ["O", 0.7166, 0.6153, 0.7364], ["O", 0.3688, 0.1268, 0.6196], ["O", 0.0879, 0.8195, 0.7348], ["O", 0.3675, 0.3431, 0.4937], ["O", 0.2074, 0.7721, 0.5172], ["O", 0.5746, 0.92, 0.6569], ["O", 0.113, 0.364, 0.7084], ["Sc", 0.4779, 0.304, 0.8251], ["O", 0.0749, 0.3672, 0.7834], ["Al", 0.0926, 0.9024, 0.6503], ["Sc", 0.1394, 0.087, 0.6971], ["O", 0.8479, 0.0867, 0.5687], ["O", 0.2058, 0.403, 0.8531], ["Sc", 0.3285, 0.9758, 0.618], ["Sc", 0.1455, 0.8821, 0.9109], ["Al", 0.2259, 0.322, 0.6865], ["O", 0.9222, 0.6825, 0.7342], ["O", 0.2001, 0.9976, 0.7379], ["Sc", 0.6692, 0.0258, 0.6391], ["Sc", 0.8678, 0.2514, 0.5743], ["Sc", 0.2508, 0.2324, 0.6148], ["O", 0.1578, 0.1866, 0.7555], ["Sc", 0.0973, 0.2114, 0.9347], ["Al", 0.7595, 0.7351, 0.5752], ["O", 0.4119, 0.9065, 0.7209], ["O", 0.8293, 0.0616, 0.9475], ["Sc", 0.6933, 0.2802, 0.6673], ["O", 0.1998, 0.1737, 0.568], ["Sc", 0.1191, 0.5092, 0.6485], ["O", 0.6171, 0.2513, 0.8216], ["Sc", 0.529, 0.1126, 0.9111], ["O", 0.4944, 0.5162, 0.5307], ["Sc", 0.1992, 0.3003, 0.8142], ["Al", 0.2091, 0.6936, 0.6291], ["Sc", 0.4214, 0.6273, 0.6556], ["O", 0.9697, 0.8059, 0.6645], ["Sc", 0.3453, 0.1181, 0.8451], ["O", 0.5786, 0.6503, 0.8289], ["O", 0.4844, 0.5309, 0.6916], ["O", 0.5244, 0.2791, 0.6702], ["O", 0.6956, 0.5026, 0.5771], ["Sc", 0.6284, 0.0877, 0.8224], ["Sc", 0.2235, 0.4085, 0.9064], ["O", 0.3942, 0.8366, 0.6399], ["Sc", 0.4852, 0.2306, 0.6183], ["O", 0.8218, 0.9978, 0.6474], ["O", 0.4612, 0.7779, 0.9544], ["O", 0.4451, 0.6, 0.7718], ["O", 0.6906, 0.1866, 0.976], ["O", 0.841, 0.4584, 0.8846], ["O", 0.2, 0.7976, 0.8071], ["Al", 0.6464, 0.3667, 0.7459], ["O", 0.2713, 0.5967, 0.6545], ["O", 0.0193, 0.0041, 0.6712], ["O", 0.2584, 0.7131, 0.5832], ["O", 0.6475, 0.0856, 0.8787], ["O", 0.9004, 0.4179, 0.4902], ["O", 0.738, 0.3977, 0.7808], ["O", 0.859, 0.6541, 0.5921], ["Sc", 0.0687, 0.8561, 0.7917], ["Sc", 0.4422, 0.4416, 0.5762], ["O", 0.0617, 0.5161, 0.5233], ["Al", 0.8137, 0.1974, 0.9512], ["O", 0.9096, 0.4107, 0.5758], ["Sc", 0.7156, 0.9057, 0.7722], ["O", 0.7658, 0.1299, 0.802], ["O", 0.6516, 0.9474, 0.5862], ["O", 0.0162, 0.1954, 0.7017], ["Sc", 0.2497, 0.6534, 0.7831], ["O", 0.7532, 0.3195, 0.6148], ["Sc", 0.4421, 0.0127, 0.768], ["Sc", 0.9571, 0.4071, 0.9297], ["Sc", 0.908, 0.5444, 0.6949], ["O", 0.4158, 0.0267, 0.8914], ["Sc", 0.9052, 0.5801, 0.8671], ["Al", 0.7422, 0.3978, 0.9108], ["O", 0.3559, 0.8095, 0.8831], ["O", 0.3426, 0.3425, 0.709], ["O", 0.3035, 0.0191, 0.7995], ["O", 0.5871, 0.9882, 0.9421], ["O", 0.4791, 0.5615, 0.6081], ["O", 0.9782, 0.7487, 0.8162], ["Al", 0.7913, 0.7252, 0.7402], ["O", 0.9372, 0.1234, 0.8511], ["Sc", 0.5578, 0.6984, 0.9225], ["O", 0.4782, 0.1484, 0.7317], ["Sc", 0.9739, 0.2998, 0.66], ["O", 0.8134, 0.8911, 0.8947], ["O", 0.7443, 0.297, 0.5379], ["Sc", 0.6725, 0.9379, 0.892], ["O", 0.4784, 0.456, 0.8414], ["Sc", 0.545, 0.8402, 0.6024], ["Sc", 0.3014, 0.8809, 0.8336], ["O", 0.8405, 0.2651, 0.685], ["O", 0.2169, 0.1954, 0.6705], ["O", 0.0393, 0.9197, 0.6028], ["Sc", 0.884, 0.9385, 0.694], ["Al", 0.6144, 0.127, 0.7291], ["O", 0.9937, 0.2714, 0.5343], ["O", 0.8919, 0.5535, 0.8079], ["O", 0.3362, 0.6301, 0.8346], ["O", 0.9688, 0.4551, 0.6511], ["O", 0.5944, 0.1351, 0.6058], ["Al", 0.4572, 0.2737, 0.7148], ["O", 0.4378, 0.1177, 0.5241], ["O", 0.8692, 0.0539, 0.7326], ["O", 0.3035, 0.7397, 0.7402], ["O", 0.5028, 0.7304, 0.6927], ["O", 0.9343, 0.2564, 0.9645], ["Sc", 0.6493, 0.5593, 0.6907], ["Sc", 0.2445, 0.8653, 0.7145], ["O", 0.4774, 0.0902, 0.8156], ["Al", 0.058, 0.2716, 0.745], ["O", 0.2625, 0.9322, 0.9497], ["O", 0.0646, 0.5977, 0.6939], ["O", 0.1268, 0.1516, 0.9875], ["Al", 0.8958, 0.2426, 0.8693], ["Sc", 0.8654, 0.8301, 0.8434], ["O", 0.3441, 0.2569, 0.8081], ["O", 0.2094, 0.9645, 0.8679], ["Al", 0.8861, 0.1808, 0.7199], ["Sc", 0.4022, 0.4828, 0.7359], ["O", 0.9657, 0.1991, 0.6173], ["Al", 0.4611, 0.5815, 0.8223], ["O", 0.7818, 0.5598, 0.6616], ["Sc", 0.9518, 0.7734, 0.6022], ["O", 0.383, 0.8809, 0.4952], ["O", 0.0562, 0.0117, 0.5197], ["Sc", 0.7264, 0.6243, 0.8127], ["O", 0.1992, 0.376, 0.6398], ["Sc", 0.7648, 0.9698, 0.5459], ["Sc", 0.9331, 0.9659, 0.9192], ["O", 0.1664, 0.7323, 0.9017], ["O", 0.7948, 0.6796, 0.8601], ["O", 0.4787, 0.7449, 0.5617], ["Al", 0.1844, 0.0741, 0.7826], ["O", 0.782, 0.7485, 0.7906], ["O", 0.2313, 0.5569, 0.927], ["O", 0.6726, 0.412, 0.6999], ["O", 0.6817, 0.2365, 0.7458], ["O", 0.0588, 0.0726, 0.9156], ["O", 0.1586, 0.7815, 0.664], ["O", 0.6268, 0.0118, 0.5156], ["O", 0.2474, 0.2508, 0.9195], ["O", 0.4439, 0.9422, 0.577], ["O", 0.7955, 0.266, 0.9068], ["O", 0.011, 0.5593, 0.9077], ["O", 0.5525, 0.3428, 0.5841], ["O", 0.5097, 0.3647, 0.7515], ["Sc", 0.0975, 0.1612, 0.5279], ["O", 0.0953, 0.6124, 0.7789], ["Al", 0.1137, 0.6285, 0.9261], ["O", 0.6252, 0.6418, 0.9717], ["O", 0.845, 0.306, 0.8297], ["Sc", 0.1361, 0.6547, 0.551], ["Al", 0.6805, 0.3689, 0.5748], ["Sc", 0.9009, 0.399, 0.7879], ["O", 0.5989, 0.804, 0.7693], ["O", 0.6678, 0.1268, 0.6829], ["O", 0.613, 0.0218, 0.7605], ["Al", 0.4753, 0.8586, 0.6799], ["O", 0.4315, 0.8567, 0.8016], ["O", 0.7818, 0.8472, 0.721], ["O", 0.106, 0.3961, 0.9494], ["O", 0.2446, 0.9265, 0.5746], ["Sc", 0.4012, 0.9019, 0.9248], ["O", 0.0348, 0.7609, 0.5543], ["Al", 0.9675, 0.648, 0.7832], ["Sc", 0.4606, 0.7542, 0.7497], ["O", 0.704, 0.7111, 0.5296], ["O", 0.8334, 0.8484, 0.5781], ["Sc", 0.3143, 0.6644, 0.8899], ["Sc", 0.5751, 0.6269, 0.5642], ["Al", 0.381, 0.27, 0.9191], ["O", 0.581, 0.8148, 0.8875], ["O", 0.6484, 0.7216, 0.6033], ["O", 0.6149, 0.4283, 0.9062], ["O", 0.0183, 0.8659, 0.9501], ["O", 0.3868, 0.4027, 0.9153], ["Sc", 0.936, 0.0457, 0.6151], ["O", 0.2122, 0.9685, 0.6613], ["O", 0.003, 0.2964, 0.8933], ["O", 0.0076, 0.9097, 0.8706], ["Al", 0.9766, 0.4086, 0.5329], ["O", 0.3588, 0.3081, 0.5831], ["O", 0.2104, 0.1964, 0.4944]]}, "structure_after_r2scan": {"lattice_angstrom": [[13.113, 0.0, 0.0], [0.0, 13.113, 0.0], [0.0, 0.0, 34.759]], "sites_fractional": [["In", 0.9621, 0.9666, 0.4732], ["In", 0.2678, 0.2662, 0.4515], ["In", 0.9982, 0.5037, 0.4662], ["In", 0.2715, 0.7832, 0.4649], ["In", 0.483, 0.9833, 0.4804], ["In", 0.777, 0.2972, 0.4817], ["In", 0.4599, 0.4473, 0.4788], ["In", 0.7492, 0.7626, 0.4783], ["Sb", 0.1206, 0.3845, 0.4172], ["Sb", 0.3916, 0.1149, 0.4209], ["Sb", 0.1179, 0.8834, 0.4229], ["Sb", 0.3765, 0.6155, 0.4303], ["Sb", 0.6246, 0.3781, 0.4306], ["Sb", 0.866, 0.1325, 0.4331], ["Sb", 0.6156, 0.8711, 0.4281], ["Sb", 0.8723, 0.6397, 0.4272], ["In", 0.9922, 0.2412, 0.3785], ["In", 0.2514, 0.0041, 0.3763], ["In", 0.0017, 0.7509, 0.3764], ["In", 0.2564, 0.509, 0.3759], ["In", 0.5086, 0.2529, 0.3775], ["In", 0.7454, 0.9992, 0.3815], ["In", 0.4994, 0.7444, 0.3793], ["In", 0.7497, 0.5033, 0.3798], ["Sb", 0.125, 0.125, 0.3301], ["Sb", 0.375, 0.375, 0.3301], ["Sb", 0.125, 0.625, 0.3301], ["Sb", 0.375, 0.875, 0.3301], ["Sb", 0.625, 0.125, 0.3301], ["Sb", 0.875, 0.375, 0.3301], ["Sb", 0.625, 0.625, 0.3301], ["Sb", 0.875, 0.875, 0.3301], ["In", 0.0, 0.0, 0.2829], ["In", 0.25, 0.25, 0.2829], ["In", 0.0, 0.5, 0.2829], ["In", 0.25, 0.75, 0.2829], ["In", 0.5, 0.0, 0.2829], ["In", 0.75, 0.25, 0.2829], ["In", 0.5, 0.5, 0.2829], ["In", 0.75, 0.75, 0.2829], ["Sb", 0.125, 0.375, 0.2358], ["Sb", 0.375, 0.125, 0.2358], ["Sb", 0.125, 0.875, 0.2358], ["Sb", 0.375, 0.625, 0.2358], ["Sb", 0.625, 0.375, 0.2358], ["Sb", 0.875, 0.125, 0.2358], ["Sb", 0.625, 0.875, 0.2358], ["Sb", 0.875, 0.625, 0.2358], ["In", 0.0, 0.25, 0.1886], ["In", 0.25, 0.0, 0.1886], ["In", 0.0, 0.75, 0.1886], ["In", 0.25, 0.5, 0.1886], ["In", 0.5, 0.25, 0.1886], ["In", 0.75, 0.0, 0.1886], ["In", 0.5, 0.75, 0.1886], ["In", 0.75, 0.5, 0.1886], ["Sb", 0.125, 0.125, 0.1415], ["Sb", 0.375, 0.375, 0.1415], ["Sb", 0.125, 0.625, 0.1415], ["Sb", 0.375, 0.875, 0.1415], ["Sb", 0.625, 0.125, 0.1415], ["Sb", 0.875, 0.375, 0.1415], ["Sb", 0.625, 0.625, 0.1415], ["Sb", 0.875, 0.875, 0.1415], ["In", 0.0016, 0.9965, 0.0956], ["In", 0.2593, 0.2454, 0.0931], ["In", 0.9927, 0.5072, 0.0933], ["In", 0.2581, 0.7432, 0.0926], ["In", 0.4992, 0.9981, 0.0926], ["In", 0.7545, 0.2475, 0.0934], ["In", 0.4934, 0.5009, 0.0927], ["In", 0.7512, 0.7529, 0.0918], ["Sb", 0.1182, 0.3707, 0.0512], ["Sb", 0.3892, 0.1284, 0.0423], ["Sb", 0.14, 0.8843, 0.0492], ["Sb", 0.3559, 0.6011, 0.0405], ["Sb", 0.6343, 0.3887, 0.0463], ["Sb", 0.8497, 0.0904, 0.0508], ["Sb", 0.6189, 0.8696, 0.0412], ["Sb", 0.8759, 0.6371, 0.0407], ["In", 0.0066, 0.2055, 0.0199], ["In", 0.2407, 0.0204, 0.9963], ["In", 0.0236, 0.7619, 0.0001], ["In", 0.1804, 0.503, 0.9906], ["In", 0.5502, 0.2383, 0.9988], ["In", 0.6916, 0.0108, 0.9839], ["In", 0.5116, 0.7076, 0.0013], ["In", 0.7328, 0.5256, 0.9935], ["O", 0.4659, 0.1981, 0.951], ["O", 0.6476, 0.918, 0.8328], ["Sc", 0.8278, 0.4943, 0.6104], ["O", 0.095, 0.6341, 0.9756], ["O", 0.8076, 0.421, 0.9587], ["Al", 0.7465, 0.2608, 0.8112], ["Sc", 0.5385, 0.8068, 0.8375], ["Al", 0.493, 0.4437, 0.8975], ["O", 0.1111, 0.5834, 0.6088], ["Sc", 0.9029, 0.0666, 0.7975], ["O", 0.182, 0.1385, 0.8321], ["Sc", 0.3286, 0.1995, 0.5327], ["Sc", 0.1174, 0.8708, 0.5509], ["Sc", 0.0792, 0.0348, 0.8585], ["O", 0.2674, 0.4963, 0.7574], ["Sc", 0.537, 0.0216, 0.5611], ["O", 0.9514, 0.4345, 0.7366], ["O", 0.844, 0.931, 0.8063], ["Al", 0.0533, 0.71, 0.6966], ["O", 0.4365, 0.2159, 0.8765], ["O", 0.8371, 0.8906, 0.4967], ["O", 0.4595, 0.5737, 0.903], ["Sc", 0.3495, 0.7965, 0.5516], ["O", 0.0641, 0.9983, 0.7987], ["Sc", 0.1197, 0.4745, 0.7467], ["O", 0.9404, 0.2221, 0.7644], ["O", 0.718, 0.6064, 0.7435], ["O", 0.3683, 0.0992, 0.6193], ["O", 0.1014, 0.7951, 0.7309], ["O", 0.3627, 0.3273, 0.496], ["O", 0.2032, 0.7559, 0.5179], ["O", 0.573, 0.8973, 0.6551], ["O", 0.1301, 0.3508, 0.71], ["Sc", 0.4798, 0.2929, 0.8222], ["O", 0.0823, 0.3516, 0.7833], ["Al", 0.0958, 0.8806, 0.6511], ["Sc", 0.1425, 0.0675, 0.6994], ["O", 0.8433, 0.0645, 0.5691], ["O", 0.1992, 0.3922, 0.8565], ["Sc", 0.3312, 0.9507, 0.6204], ["Sc", 0.1563, 0.8812, 0.9164], ["Al", 0.2378, 0.2993, 0.6881], ["O", 0.9304, 0.6615, 0.7335], ["O", 0.1973, 0.9709, 0.7414], ["Sc", 0.6718, 0.9996, 0.6363], ["Sc", 0.8629, 0.2278, 0.5743], ["Sc", 0.2528, 0.2081, 0.6161], ["O", 0.1592, 0.1642, 0.753], ["Sc", 0.0946, 0.1943, 0.9367], ["Al", 0.7607, 0.7138, 0.5743], ["O", 0.4168, 0.8864, 0.7197], ["O", 0.8201, 0.043, 0.9469], ["Sc", 0.6878, 0.2572, 0.6726], ["O", 0.1975, 0.1555, 0.5687], ["Sc", 0.127, 0.4786, 0.6498], ["O", 0.6219, 0.2463, 0.826], ["Sc", 0.5273, 0.106, 0.9074], ["O", 0.4931, 0.4904, 0.534], ["Sc", 0.1965, 0.2906, 0.8177], ["Al", 0.2141, 0.6631, 0.6274], ["Sc", 0.4246, 0.6128, 0.6575], ["O", 0.9714, 0.787, 0.6656], ["Sc", 0.348, 0.112, 0.8429], ["O", 0.5677, 0.6471, 0.8453], ["O", 0.4875, 0.5192, 0.6962], ["O", 0.5231, 0.2574, 0.6705], ["O", 0.697, 0.4811, 0.5803], ["Sc", 0.6297, 0.0798, 0.8205], ["Sc", 0.2229, 0.3988, 0.9094], ["O", 0.4087, 0.7811, 0.6439], ["Sc", 0.4868, 0.2042, 0.6187], ["O", 0.8248, 0.9735, 0.6472], ["O", 0.4527, 0.7456, 0.9473], ["O", 0.4595, 0.5828, 0.779], ["O", 0.6911, 0.1746, 0.9778], ["O", 0.84, 0.4472, 0.8879], ["O", 0.2123, 0.7865, 0.8049], ["Al", 0.6487, 0.3444, 0.7475], ["O", 0.2777, 0.5728, 0.6556], ["O", 0.0246, 0.9846, 0.6722], ["O", 0.2628, 0.6834, 0.5816], ["O", 0.651, 0.0818, 0.8778], ["O", 0.8947, 0.4021, 0.4919], ["O", 0.7487, 0.3671, 0.7794], ["O", 0.8603, 0.6358, 0.5933], ["Sc", 0.0863, 0.8452, 0.7857], ["Sc", 0.4422, 0.4181, 0.5802], ["O", 0.0581, 0.4957, 0.524], ["Al", 0.8145, 0.1797, 0.9528], ["O", 0.9067, 0.3898, 0.5779], ["Sc", 0.7158, 0.8824, 0.7772], ["O", 0.7658, 0.1317, 0.7998], ["O", 0.6489, 0.9195, 0.5842], ["O", 0.0207, 0.1861, 0.6996], ["Sc", 0.2564, 0.6374, 0.7864], ["O", 0.7562, 0.294, 0.6175], ["Sc", 0.4408, 0.9975, 0.7673], ["Sc", 0.961, 0.4059, 0.9298], ["Sc", 0.9164, 0.523, 0.6955], ["O", 0.4233, 0.0108, 0.8851], ["Sc", 0.8981, 0.5669, 0.8653], ["Al", 0.7453, 0.3825, 0.9146], ["O", 0.3861, 0.7984, 0.8761], ["O", 0.3515, 0.3254, 0.7119], ["O", 0.3055, 0.0096, 0.8], ["O", 0.5756, 0.9819, 0.9414], ["O", 0.4809, 0.5409, 0.6105], ["O", 0.9908, 0.7479, 0.8112], ["Al", 0.8041, 0.7105, 0.7399], ["O", 0.9389, 0.1122, 0.8538], ["Sc", 0.5679, 0.6752, 0.9154], ["O", 0.4721, 0.1218, 0.7291], ["Sc", 0.9569, 0.2787, 0.6579], ["O", 0.815, 0.8751, 0.8948], ["O", 0.7408, 0.2788, 0.5396], ["Sc", 0.6796, 0.9354, 0.8917], ["O", 0.4819, 0.4384, 0.8452], ["Sc", 0.5465, 0.8109, 0.6028], ["Sc", 0.3055, 0.8732, 0.8339], ["O", 0.836, 0.2401, 0.6887], ["O", 0.227, 0.1715, 0.673], ["O", 0.0394, 0.9014, 0.604], ["Sc", 0.887, 0.9206, 0.6947], ["Al", 0.6079, 0.097, 0.725], ["O", 0.9881, 0.2523, 0.5345], ["O", 0.9176, 0.5346, 0.8083], ["O", 0.335, 0.6151, 0.8398], ["O", 0.9713, 0.4327, 0.6517], ["O", 0.5925, 0.108, 0.6034], ["Al", 0.4638, 0.2529, 0.7168], ["O", 0.4324, 0.0934, 0.5253], ["O", 0.8818, 0.0352, 0.7343], ["O", 0.3165, 0.7155, 0.7412], ["O", 0.5294, 0.7118, 0.701], ["O", 0.938, 0.23, 0.9658], ["Sc", 0.6513, 0.5487, 0.6959], ["Sc", 0.2544, 0.8443, 0.7157], ["O", 0.48, 0.0949, 0.8114], ["Al", 0.0662, 0.2586, 0.7436], ["O", 0.2823, 0.9263, 0.9494], ["O", 0.0727, 0.5744, 0.6937], ["O", 0.1311, 0.138, 0.9897], ["Al", 0.9031, 0.2311, 0.8733], ["Sc", 0.878, 0.8193, 0.8437], ["O", 0.3401, 0.2506, 0.8094], ["O", 0.2087, 0.9476, 0.8687], ["Al", 0.8972, 0.1619, 0.7218], ["Sc", 0.4098, 0.4652, 0.7401], ["O", 0.9626, 0.176, 0.6166], ["Al", 0.4608, 0.5678, 0.8305], ["O", 0.7852, 0.546, 0.6656], ["Sc", 0.9477, 0.76, 0.6039], ["O", 0.3801, 0.8645, 0.4967], ["O", 0.0555, 0.9927, 0.5219], ["Sc", 0.6985, 0.6469, 0.8076], ["O", 0.2128, 0.3507, 0.6407], ["Sc", 0.7613, 0.9492, 0.5447], ["Sc", 0.933, 0.9488, 0.92], ["O", 0.1817, 0.7314, 0.9056], ["O", 0.7946, 0.6717, 0.8561], ["O", 0.4808, 0.7202, 0.5608], ["Al", 0.1834, 0.06, 0.7838], ["O", 0.8012, 0.7448, 0.789], ["O", 0.2326, 0.5497, 0.9281], ["O", 0.67, 0.4002, 0.7028], ["O", 0.6572, 0.2178, 0.7345], ["O", 0.0653, 0.0529, 0.9172], ["O", 0.1575, 0.7542, 0.6592], ["O", 0.6236, 0.9912, 0.515], ["O", 0.2432, 0.2384, 0.9216], ["O", 0.4403, 0.9122, 0.5806], ["O", 0.799, 0.252, 0.9092], ["O", 0.0119, 0.5584, 0.9056], ["O", 0.5544, 0.3221, 0.5882], ["O", 0.5116, 0.3443, 0.7571], ["Sc", 0.0943, 0.1434, 0.5289], ["O", 0.1054, 0.6016, 0.7778], ["Al", 0.117, 0.6251, 0.925], ["O", 0.6295, 0.6298, 0.9675], ["O", 0.8584, 0.2997, 0.8343], ["Sc", 0.1351, 0.6297, 0.5517], ["Al", 0.6819, 0.3475, 0.5786], ["Sc", 0.9129, 0.3836, 0.7878], ["O", 0.6083, 0.7617, 0.7852], ["O", 0.6637, 0.0961, 0.6796], ["O", 0.6131, 0.9985, 0.7599], ["Al", 0.487, 0.8288, 0.6821], ["O", 0.4343, 0.8522, 0.7983], ["O", 0.782, 0.8323, 0.722], ["O", 0.1046, 0.3953, 0.9518], ["O", 0.2437, 0.8984, 0.579], ["Sc", 0.4321, 0.8889, 0.9218], ["O", 0.0383, 0.739, 0.559], ["Al", 0.9781, 0.6369, 0.7835], ["Sc", 0.4688, 0.7326, 0.7543], ["O", 0.7072, 0.6905, 0.5287], ["O", 0.8319, 0.829, 0.5771], ["Sc", 0.327, 0.66, 0.8956], ["Sc", 0.575, 0.6006, 0.5661], ["Al", 0.3762, 0.2547, 0.9201], ["O", 0.5806, 0.8181, 0.8952], ["O", 0.6518, 0.6971, 0.6032], ["O", 0.6161, 0.4092, 0.912], ["O", 0.0225, 0.8547, 0.9515], ["O", 0.3847, 0.3866, 0.9191], ["Sc", 0.9363, 0.0236, 0.6143], ["O", 0.2179, 0.9406, 0.6644], ["O", 0.0079, 0.2864, 0.897], ["O", 0.0036, 0.8981, 0.8716], ["Al", 0.9713, 0.3895, 0.5346], ["O", 0.362, 0.2816, 0.5842], ["O", 0.2066, 0.1784, 0.4951]]}, "definitions": "The barrier for holes is the channel's valence edge less the insulator's, and that for electrons is the insulator's conduction edge less the channel's. By our own rule, the glass's valence edge passes over one filled level for every 20 anions, which in oxides usually puts it 0.2 to 0.7 eV under the highest, and with nitrogen can put it further. Its conduction edge passes over up to as many empty levels that are spread over fewer than ten atoms.", "notes_on_the_results": {"caveats": ["The channel has next to no gap in this calculation, and any that the real one has would lower the barrier for electrons."]}, "run_times": ["r²SCAN and HSE06 on the channel's crystal in our DFT code (8 atoms): 59 s on 16 vCPUs (AMD EPYC).", "melt, quench and vibrations of the glass with PET-MAD, 6 runs (110 atoms): 3,512 to 3,776 s each on 4 vCPUs (AMD EPYC).", "r²SCAN relaxation of the glass in our DFT code, 6 runs (110 atoms): 151 to 468 s each on 16 vCPUs (AMD EPYC).", "levels of the glass in our DFT code, once with HSE06 and twice with dielectric-dependent PBE0, 6 runs (110 atoms): 297 to 659 s each on 16 vCPUs (AMD EPYC, Intel Xeon).", "melt and quench of the insulator on the channel with PET-MAD, 10 runs (300 atoms): 729 to 1,687 s each on 16 vCPUs (AMD EPYC, Intel Xeon).", "r²SCAN relaxation of the stack in our DFT code, 10 runs (300 atoms): 378 to 933 s each on 16 vCPUs (AMD EPYC, Intel Xeon)."]}